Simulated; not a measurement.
{"formula": "La11Mg9Ag4", "space_group": "Cmmm", "property": "orbital make-up of the electronic states", "method": {"name": "r²SCAN, with Löwdin's projections of the states", "program": "our DFT code", "known_error": "In our tests on 61 crystals, our DFT code and VASP agreed within 0.05 eV on a centre and 1 point on a share nine times in ten, but another choice of orbitals often changes a share by 10 to 60% of itself, and typically moves a centre by 0.1 eV, or by 0.3 for an early metal's d and 0.7 for a metal's p."}, "notes": ["Our DFT code projects the states on free atoms' orbitals, made orthogonal by Löwdin's method, and our own script averages over energy, so counts and shares are approximate.", "A shell's centre is the mean energy of the middle 80% of its filled states, over all its element's atoms, and its marks are the means around their 10% and 90% points. Its count includes its share of the bonds, so a formally empty shell has one too.", "Energies are from the Fermi level, and states are counted down to −12 eV, or −17 for La 5d. A shell may have gaps between its marks, so its centre is a mean and needn't be a level. Weight in a distant band can pull a mark far out, and the centre too.", "Densities of states are of both spins, and are converged to about 5%, except beside narrow peaks and in dips. Those at the Fermi level are averaged over about 0.1 eV, so beside a steep edge they take in its tail.", "The rest of the states lies in shells that aren't named, such as most elements' outer s, or in no orbital, as between the atoms. Most metals' empty p shells aren't projected on, so their neighbours' counts and shares take in part of that weight.", "The d shell of La is wide enough to take in part of the neighbours' states, so its weight in the filled states and at the Fermi level can be too high.", "The f shell of La is empty in the free atom, so its count is mixed in from other states, and its weight in the filled states and at the Fermi level depends much on the projection."], "caution": "The crystal's structure or ground state is in some doubt; see the notes after the results.", "structure": {"cell": {"a": 15.633, "b": 23.576, "c": 3.871}, "sites": [["La", "2a", 0, 0, 0], ["La", "4g", 0.2983, 0, 0], ["La", "4i", 0, 0.1615, 0], ["La", "4i", 0, 0.371, 0], ["La", "8p", 0.2342, 0.1773, 0], ["Mg", "2c", 0.5, 0, 0.5], ["Mg", "8q", 0.1017, 0.266, 0.5], ["Mg", "8q", 0.1437, 0.0724, 0.5], ["Ag", "8q", 0.1543, 0.3991, 0.5]], "relaxed_in": "r²SCAN", "starting_structure": "a calculated one from the Alexandria database"}, "values": {"filled_shells": {"La 5d": {"electrons_per_atom": 2.7, "centre_eV": -1.24, "lower_mark_eV": -3.4, "upper_mark_eV": -0.2}, "La 4f": {"electrons_per_atom": 0.1, "centre_eV": -0.85, "lower_mark_eV": -3.9, "upper_mark_eV": -0.1}, "Ag 4d": {"electrons_per_atom": 9.7, "centre_eV": -5.36, "lower_mark_eV": -5.5, "upper_mark_eV": -5.2}}, "states_at_the_fermi_level_per_eV_per_atom": 0.91, "mean_states_per_eV_per_atom_in_ranges_from_the_fermi_level": {"−1.5 to 0 eV": 0.79, "−0.3 to 0 eV": 0.96, "0 to 0.3 eV": 1.0, "0 to 1.5 eV": 1.08}, "shares_at_the_fermi_level_percent": {"La 5d": 71, "La 4f": 7, "Ag 4d": 1, "the rest": 22}, "states_at_the_fermi_level_per_eV_per_atom_of_its_element": {"La 5d": 1.41, "La 4f": 0.13, "Ag 4d": 0.047}}, "ground_state": {"method": "r²SCAN", "program": "our DFT code", "energy_above_hull_meV_per_atom": 12, "magnetic_order": "ferromagnetic", "kind_of_order_is_decided_in_this_method": false}, "notes_on_the_results": {"notes": ["Within 1.5 eV of the Fermi level the density of states, per eV and atom and averaged over about 0.1 eV, is highest (2.09) at the upper end of that range. Within 1.5 eV of the Fermi level it is lowest (0.23) at the lower end of that range.", "The remaining notes are on the crystal's structure and ground state.", "The magnetic order is undecided, since the lowest states are too close to rank with confidence. DFT often gives a metal weak moments that the real one lacks, so this one's may not be real."]}, "run_times": {"this_property": ["Our DFT code, r²SCAN single point with density of states, 2 runs (24 atoms, 425-point k-mesh for the density of states, spin-polarised): 4.1 min (81 k-points) and 6.0 min (224 k-points) on 16 vCPUs (AMD EPYC)."]}}